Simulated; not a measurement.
{"series": "on α-cristobalite SiO₂(101) with 4.9 single silanols per nm²: first SiMeL₃ binds at O–H and loses L as HL; and in this step H₂O replaces the grafted group's L with OH, releasing HL", "what_changes": "the ligand L", "about": "These values are gathered from the members' own records, and the series may have further members that aren't given here. A pair of members is compared in the methods that have both. The methods disagree on it if two put it in opposite orders, each by more than any stated margin, and it's otherwise too close to tell if one is within that margin. Signs are counted likewise. A percentage is null where the mean size is within the margin. Agreement between methods doesn't show that they're right.", "quantities": [{"quantity": "the barrier from the lowest earlier minimum on the surface to the saddle, in eV", "methods_and_checks": ["Plane-wave PAW DFT on slabs in VASP 6.6.1, with no zero-point terms. A learned potential proposed the structures, r²SCAN+rVV10 converged them, and any other method is a single point on those. This sort of step missed our check against measurements. Against 4 measured apparent activation energies, of silanes with silica's OH and of water with Al–CH₃, with zero-point terms added, r²SCAN+rVV10 was off by 0.27 eV on average (31% of their mean size), and too low in 2. On the same structures the error was 0.26 eV (30%) in HSE06-D3(BJ), 0.28 eV (33%) in rev-vdW-DF2, 0.48 eV (56%) in RPBE. Of 5 differences over 0.3 eV between those cases, r²SCAN+rVV10 had the right sign in 3, and was off by 0.45 eV (55%) on average. One reference was measured in supercritical CO₂, and one is our slope through two measured rates. No barrier of a metal precursor, or on a nitride, was checked. As a rough test of energies, one molecule's ligand exchanges in r²SCAN+rVV10 released this share of a whole cycle's measured heat, which includes the film's condensation: 72% for Al₂O₃. These checks, and any counts of repeated searches, are from calculations in our DFT code, another code. On our DFT code's structures for 81 cases, VASP's barriers and energies differed from that code's by a mean 0.016 eV in r²SCAN+rVV10 (1.4% of their mean size), by 0.009 eV or less in HSE06-D3(BJ) and RPBE (under 1%), and by 0.031 eV in rev-vdW-DF2 (3%). In the 38 quickest of 64 cases that were repeated whole, r²SCAN+rVV10's values differed by a median 0.013 eV (1%). But three of those searches ended with another path or site, and had values up to fourfold, or 1.5 eV, apart. RPBE has no dispersion term, so can put a state that dispersion binds, as it does a large adsorbed molecule, far too high. The methods' agreement is therefore also counted without it. A value “on a cluster” is a hybrid's on the slab, corrected to the named method on a cluster that is cut from it, and so isn't independent of that hybrid's."], "members": [{"member": "Cl", "r²SCAN+rVV10": 0.87, "CCSD(T) on a cluster": 0.96, "HSE06-D3(BJ)": 0.94, "rev-vdW-DF2": 0.89, "RPBE": 1.04, "ωB97M-V on a cluster": 0.9}, {"member": "H", "r²SCAN+rVV10": 1.25, "CCSD(T) on a cluster": 1.6, "HSE06-D3(BJ)": 1.35, "rev-vdW-DF2": 1.27, "RPBE": 1.44, "ωB97M-V on a cluster": 1.52}, {"member": "NMe₂", "note": "Its own record lists a doubt.", "r²SCAN+rVV10": 0.85, "CCSD(T) on a cluster": 0.99, "HSE06-D3(BJ)": 1.01, "rev-vdW-DF2": 0.83, "RPBE": 1.08, "ωB97M-V on a cluster": 0.94}, {"member": "OMe", "note": "Its own record lists a doubt.", "r²SCAN+rVV10": 1.2, "CCSD(T) on a cluster": 1.43, "HSE06-D3(BJ)": 1.34, "rev-vdW-DF2": 1.16, "RPBE": 1.5, "ωB97M-V on a cluster": 1.39}], "agreement": {"margin": 0.03, "all methods but CCSD(T) on a cluster and RPBE and ωB97M-V on a cluster": {"on_each_member's_sign": {"agree": 4, "disagree": 0}, "on_each_pair's_order": {"agree": 4, "disagree": 1, "too_close_to_tell": 1}}, "all methods": {"on_each_member's_sign": {"agree": 4, "disagree": 0}, "on_each_pair's_order": {"agree": 4, "disagree": 2}}, "HSE06-D3(BJ) against r²SCAN+rVV10": {"on_each_member's_sign": {"agree": 4, "disagree": 0}, "on_each_pair's_order": {"agree": 4, "disagree": 0, "too_close_to_tell": 2}, "mean_difference": 0.118, "mean_absolute_difference_as_percent_of_the_mean_size": 11.3, "mean_absolute_difference_in_changes_between_members_as_percent_of_their_mean_size": 20.3}, "rev-vdW-DF2 against r²SCAN+rVV10": {"on_each_member's_sign": {"agree": 4, "disagree": 0}, "on_each_pair's_order": {"agree": 5, "disagree": 0, "too_close_to_tell": 1}, "mean_difference": -0.005, "mean_absolute_difference_as_percent_of_the_mean_size": 2.4, "mean_absolute_difference_in_changes_between_members_as_percent_of_their_mean_size": 14.4}, "CCSD(T) on a cluster against r²SCAN+rVV10": {"on_each_member's_sign": {"agree": 4, "disagree": 0}, "on_each_pair's_order": {"agree": 5, "disagree": 0, "too_close_to_tell": 1}, "mean_difference": 0.203, "mean_absolute_difference_as_percent_of_the_mean_size": 19.4, "mean_absolute_difference_in_changes_between_members_as_percent_of_their_mean_size": 56.9}, "RPBE against r²SCAN+rVV10": {"on_each_member's_sign": {"agree": 4, "disagree": 0}, "on_each_pair's_order": {"agree": 4, "disagree": 1, "too_close_to_tell": 1}, "mean_difference": 0.223, "mean_absolute_difference_as_percent_of_the_mean_size": 21.3, "mean_absolute_difference_in_changes_between_members_as_percent_of_their_mean_size": 28.1}, "ωB97M-V on a cluster against r²SCAN+rVV10": {"on_each_member's_sign": {"agree": 4, "disagree": 0}, "on_each_pair's_order": {"agree": 5, "disagree": 0, "too_close_to_tell": 1}, "mean_difference": 0.145, "mean_absolute_difference_as_percent_of_the_mean_size": 13.9, "mean_absolute_difference_in_changes_between_members_as_percent_of_their_mean_size": 53.6}}}, {"quantity": "the largest rise on the whole way from the reactants to the products, any desorption included, in eV", "methods_and_checks": ["Plane-wave PAW DFT on slabs in VASP 6.6.1, with no zero-point terms. A learned potential proposed the structures, r²SCAN+rVV10 converged them, and any other method is a single point on those. This sort of step missed our check against measurements. Against 4 measured apparent activation energies, of silanes with silica's OH and of water with Al–CH₃, with zero-point terms added, r²SCAN+rVV10 was off by 0.27 eV on average (31% of their mean size), and too low in 2. On the same structures the error was 0.26 eV (30%) in HSE06-D3(BJ), 0.28 eV (33%) in rev-vdW-DF2, 0.48 eV (56%) in RPBE. Of 5 differences over 0.3 eV between those cases, r²SCAN+rVV10 had the right sign in 3, and was off by 0.45 eV (55%) on average. One reference was measured in supercritical CO₂, and one is our slope through two measured rates. No barrier of a metal precursor, or on a nitride, was checked. As a rough test of energies, one molecule's ligand exchanges in r²SCAN+rVV10 released this share of a whole cycle's measured heat, which includes the film's condensation: 72% for Al₂O₃. These checks, and any counts of repeated searches, are from calculations in our DFT code, another code. On our DFT code's structures for 81 cases, VASP's barriers and energies differed from that code's by a mean 0.016 eV in r²SCAN+rVV10 (1.4% of their mean size), by 0.009 eV or less in HSE06-D3(BJ) and RPBE (under 1%), and by 0.031 eV in rev-vdW-DF2 (3%). In the 38 quickest of 64 cases that were repeated whole, r²SCAN+rVV10's values differed by a median 0.013 eV (1%). But three of those searches ended with another path or site, and had values up to fourfold, or 1.5 eV, apart. RPBE has no dispersion term, so can put a state that dispersion binds, as it does a large adsorbed molecule, far too high. The methods' agreement is therefore also counted without it. A value “on a cluster” is a hybrid's on the slab, corrected to the named method on a cluster that is cut from it, and so isn't independent of that hybrid's."], "members": [{"member": "Cl", "r²SCAN+rVV10": 0.87, "CCSD(T) on a cluster": 0.96, "HSE06-D3(BJ)": 0.94, "rev-vdW-DF2": 0.89, "RPBE": 1.04, "ωB97M-V on a cluster": 0.9}, {"member": "H", "r²SCAN+rVV10": 1.25, "CCSD(T) on a cluster": 1.6, "HSE06-D3(BJ)": 1.35, "rev-vdW-DF2": 1.27, "RPBE": 1.44, "ωB97M-V on a cluster": 1.52}, {"member": "NMe₂", "note": "Its own record lists a doubt.", "r²SCAN+rVV10": 0.85, "CCSD(T) on a cluster": 0.99, "HSE06-D3(BJ)": 1.01, "rev-vdW-DF2": 0.83, "RPBE": 1.08, "ωB97M-V on a cluster": 0.94}, {"member": "OMe", "note": "Its own record lists a doubt.", "r²SCAN+rVV10": 1.2, "CCSD(T) on a cluster": 1.43, "HSE06-D3(BJ)": 1.34, "rev-vdW-DF2": 1.16, "RPBE": 1.5, "ωB97M-V on a cluster": 1.39}], "agreement": {"margin": 0.03, "all methods but CCSD(T) on a cluster and RPBE and ωB97M-V on a cluster": {"on_each_member's_sign": {"agree": 4, "disagree": 0}, "on_each_pair's_order": {"agree": 4, "disagree": 1, "too_close_to_tell": 1}}, "all methods": {"on_each_member's_sign": {"agree": 4, "disagree": 0}, "on_each_pair's_order": {"agree": 4, "disagree": 2}}, "HSE06-D3(BJ) against r²SCAN+rVV10": {"on_each_member's_sign": {"agree": 4, "disagree": 0}, "on_each_pair's_order": {"agree": 4, "disagree": 0, "too_close_to_tell": 2}, "mean_difference": 0.118, "mean_absolute_difference_as_percent_of_the_mean_size": 11.3, "mean_absolute_difference_in_changes_between_members_as_percent_of_their_mean_size": 20.3}, "rev-vdW-DF2 against r²SCAN+rVV10": {"on_each_member's_sign": {"agree": 4, "disagree": 0}, "on_each_pair's_order": {"agree": 5, "disagree": 0, "too_close_to_tell": 1}, "mean_difference": -0.005, "mean_absolute_difference_as_percent_of_the_mean_size": 2.4, "mean_absolute_difference_in_changes_between_members_as_percent_of_their_mean_size": 14.4}, "CCSD(T) on a cluster against r²SCAN+rVV10": {"on_each_member's_sign": {"agree": 4, "disagree": 0}, "on_each_pair's_order": {"agree": 5, "disagree": 0, "too_close_to_tell": 1}, "mean_difference": 0.203, "mean_absolute_difference_as_percent_of_the_mean_size": 19.4, "mean_absolute_difference_in_changes_between_members_as_percent_of_their_mean_size": 56.9}, "RPBE against r²SCAN+rVV10": {"on_each_member's_sign": {"agree": 4, "disagree": 0}, "on_each_pair's_order": {"agree": 4, "disagree": 1, "too_close_to_tell": 1}, "mean_difference": 0.223, "mean_absolute_difference_as_percent_of_the_mean_size": 21.3, "mean_absolute_difference_in_changes_between_members_as_percent_of_their_mean_size": 28.1}, "ωB97M-V on a cluster against r²SCAN+rVV10": {"on_each_member's_sign": {"agree": 4, "disagree": 0}, "on_each_pair's_order": {"agree": 5, "disagree": 0, "too_close_to_tell": 1}, "mean_difference": 0.145, "mean_absolute_difference_as_percent_of_the_mean_size": 13.9, "mean_absolute_difference_in_changes_between_members_as_percent_of_their_mean_size": 53.6}}}, {"quantity": "the saddle's energy from the gas, in eV", "methods_and_checks": ["Plane-wave PAW DFT on slabs in VASP 6.6.1, with no zero-point terms. A learned potential proposed the structures, r²SCAN+rVV10 converged them, and any other method is a single point on those. This sort of step missed our check against measurements. Against 4 measured apparent activation energies, of silanes with silica's OH and of water with Al–CH₃, with zero-point terms added, r²SCAN+rVV10 was off by 0.27 eV on average (31% of their mean size), and too low in 2. On the same structures the error was 0.26 eV (30%) in HSE06-D3(BJ), 0.28 eV (33%) in rev-vdW-DF2, 0.48 eV (56%) in RPBE. Of 5 differences over 0.3 eV between those cases, r²SCAN+rVV10 had the right sign in 3, and was off by 0.45 eV (55%) on average. One reference was measured in supercritical CO₂, and one is our slope through two measured rates. No barrier of a metal precursor, or on a nitride, was checked. As a rough test of energies, one molecule's ligand exchanges in r²SCAN+rVV10 released this share of a whole cycle's measured heat, which includes the film's condensation: 72% for Al₂O₃. These checks, and any counts of repeated searches, are from calculations in our DFT code, another code. On our DFT code's structures for 81 cases, VASP's barriers and energies differed from that code's by a mean 0.016 eV in r²SCAN+rVV10 (1.4% of their mean size), by 0.009 eV or less in HSE06-D3(BJ) and RPBE (under 1%), and by 0.031 eV in rev-vdW-DF2 (3%). In the 38 quickest of 64 cases that were repeated whole, r²SCAN+rVV10's values differed by a median 0.013 eV (1%). But three of those searches ended with another path or site, and had values up to fourfold, or 1.5 eV, apart. RPBE has no dispersion term, so can put a state that dispersion binds, as it does a large adsorbed molecule, far too high. The methods' agreement is therefore also counted without it. A value “on a cluster” is a hybrid's on the slab, corrected to the named method on a cluster that is cut from it, and so isn't independent of that hybrid's."], "members": [{"member": "Cl", "r²SCAN+rVV10": 0.13, "CCSD(T) on a cluster": 0.26, "HSE06-D3(BJ)": 0.23, "rev-vdW-DF2": 0.19, "RPBE": 0.72, "ωB97M-V on a cluster": 0.19}, {"member": "H", "r²SCAN+rVV10": 0.54, "CCSD(T) on a cluster": 0.98, "HSE06-D3(BJ)": 0.7, "rev-vdW-DF2": 0.62, "RPBE": 1.17, "ωB97M-V on a cluster": 0.86}, {"member": "NMe₂", "note": "Its own record lists a doubt.", "r²SCAN+rVV10": 0.08, "CCSD(T) on a cluster": 0.27, "HSE06-D3(BJ)": 0.26, "rev-vdW-DF2": 0.13, "RPBE": 0.75, "ωB97M-V on a cluster": 0.22}, {"member": "OMe", "note": "Its own record lists a doubt.", "r²SCAN+rVV10": 0.44, "CCSD(T) on a cluster": 0.74, "HSE06-D3(BJ)": 0.63, "rev-vdW-DF2": 0.47, "RPBE": 1.16, "ωB97M-V on a cluster": 0.69}], "agreement": {"margin": 0.03, "all methods but CCSD(T) on a cluster and RPBE and ωB97M-V on a cluster": {"on_each_member's_sign": {"agree": 4, "disagree": 0}, "on_each_pair's_order": {"agree": 5, "disagree": 0, "too_close_to_tell": 1}}, "all methods": {"on_each_member's_sign": {"agree": 4, "disagree": 0}, "on_each_pair's_order": {"agree": 4, "disagree": 0, "too_close_to_tell": 2}}, "HSE06-D3(BJ) against r²SCAN+rVV10": {"on_each_member's_sign": {"agree": 4, "disagree": 0}, "on_each_pair's_order": {"agree": 5, "disagree": 0, "too_close_to_tell": 1}, "mean_difference": 0.157, "mean_absolute_difference_as_percent_of_the_mean_size": 52.9, "mean_absolute_difference_in_changes_between_members_as_percent_of_their_mean_size": 17.2}, "rev-vdW-DF2 against r²SCAN+rVV10": {"on_each_member's_sign": {"agree": 4, "disagree": 0}, "on_each_pair's_order": {"agree": 6, "disagree": 0}, "mean_difference": 0.055, "mean_absolute_difference_as_percent_of_the_mean_size": 18.5, "mean_absolute_difference_in_changes_between_members_as_percent_of_their_mean_size": 9.5}, "CCSD(T) on a cluster against r²SCAN+rVV10": {"on_each_member's_sign": {"agree": 4, "disagree": 0}, "on_each_pair's_order": {"agree": 5, "disagree": 0, "too_close_to_tell": 1}, "mean_difference": 0.265, "mean_absolute_difference_as_percent_of_the_mean_size": 89.1, "mean_absolute_difference_in_changes_between_members_as_percent_of_their_mean_size": 61.5}, "RPBE against r²SCAN+rVV10": {"on_each_member's_sign": {"agree": 4, "disagree": 0}, "on_each_pair's_order": {"agree": 4, "disagree": 0, "too_close_to_tell": 2}, "mean_difference": 0.652, "mean_absolute_difference_as_percent_of_the_mean_size": 219.3, "mean_absolute_difference_in_changes_between_members_as_percent_of_their_mean_size": 25.4}, "ωB97M-V on a cluster against r²SCAN+rVV10": {"on_each_member's_sign": {"agree": 4, "disagree": 0}, "on_each_pair's_order": {"agree": 5, "disagree": 0, "too_close_to_tell": 1}, "mean_difference": 0.192, "mean_absolute_difference_as_percent_of_the_mean_size": 64.7, "mean_absolute_difference_in_changes_between_members_as_percent_of_their_mean_size": 52.7}}}, {"quantity": "the adsorption energy, in eV", "methods_and_checks": ["Plane-wave PAW DFT on slabs in VASP 6.6.1, with no zero-point terms. A learned potential proposed the structures, r²SCAN+rVV10 converged them, and any other method is a single point on those. This sort of step missed our check against measurements. Against 4 measured apparent activation energies, of silanes with silica's OH and of water with Al–CH₃, with zero-point terms added, r²SCAN+rVV10 was off by 0.27 eV on average (31% of their mean size), and too low in 2. On the same structures the error was 0.26 eV (30%) in HSE06-D3(BJ), 0.28 eV (33%) in rev-vdW-DF2, 0.48 eV (56%) in RPBE. Of 5 differences over 0.3 eV between those cases, r²SCAN+rVV10 had the right sign in 3, and was off by 0.45 eV (55%) on average. One reference was measured in supercritical CO₂, and one is our slope through two measured rates. No barrier of a metal precursor, or on a nitride, was checked. As a rough test of energies, one molecule's ligand exchanges in r²SCAN+rVV10 released this share of a whole cycle's measured heat, which includes the film's condensation: 72% for Al₂O₃. These checks, and any counts of repeated searches, are from calculations in our DFT code, another code. On our DFT code's structures for 81 cases, VASP's barriers and energies differed from that code's by a mean 0.016 eV in r²SCAN+rVV10 (1.4% of their mean size), by 0.009 eV or less in HSE06-D3(BJ) and RPBE (under 1%), and by 0.031 eV in rev-vdW-DF2 (3%). In the 38 quickest of 64 cases that were repeated whole, r²SCAN+rVV10's values differed by a median 0.013 eV (1%). But three of those searches ended with another path or site, and had values up to fourfold, or 1.5 eV, apart. RPBE has no dispersion term, so can put a state that dispersion binds, as it does a large adsorbed molecule, far too high. The methods' agreement is therefore also counted without it. A value “on a cluster” is a hybrid's on the slab, corrected to the named method on a cluster that is cut from it, and so isn't independent of that hybrid's."], "members": [{"member": "Cl", "r²SCAN+rVV10": -0.74, "CCSD(T) on a cluster": -0.7, "HSE06-D3(BJ)": -0.71, "rev-vdW-DF2": -0.7, "RPBE": -0.32, "ωB97M-V on a cluster": -0.7}, {"member": "H", "r²SCAN+rVV10": -0.71, "CCSD(T) on a cluster": -0.63, "HSE06-D3(BJ)": -0.66, "rev-vdW-DF2": -0.65, "RPBE": -0.28, "ωB97M-V on a cluster": -0.65}, {"member": "NMe₂", "note": "Its own record lists a doubt.", "r²SCAN+rVV10": -0.77, "CCSD(T) on a cluster": -0.72, "HSE06-D3(BJ)": -0.74, "rev-vdW-DF2": -0.7, "RPBE": -0.33, "ωB97M-V on a cluster": -0.72}, {"member": "OMe", "note": "Its own record lists a doubt.", "r²SCAN+rVV10": -0.76, "CCSD(T) on a cluster": -0.69, "HSE06-D3(BJ)": -0.71, "rev-vdW-DF2": -0.69, "RPBE": -0.34, "ωB97M-V on a cluster": -0.7}], "agreement": {"margin": 0.03, "all methods but CCSD(T) on a cluster and RPBE and ωB97M-V on a cluster": {"on_each_member's_sign": {"agree": 4, "disagree": 0}, "on_each_pair's_order": {"agree": 2, "disagree": 0, "too_close_to_tell": 4}}, "all methods": {"on_each_member's_sign": {"agree": 4, "disagree": 0}, "on_each_pair's_order": {"agree": 2, "disagree": 0, "too_close_to_tell": 4}}, "HSE06-D3(BJ) against r²SCAN+rVV10": {"on_each_member's_sign": {"agree": 4, "disagree": 0}, "on_each_pair's_order": {"agree": 2, "disagree": 0, "too_close_to_tell": 4}, "mean_difference": 0.04, "mean_absolute_difference_as_percent_of_the_mean_size": 5.4, "mean_absolute_difference_in_changes_between_members_as_percent_of_their_mean_size": 40.0}, "rev-vdW-DF2 against r²SCAN+rVV10": {"on_each_member's_sign": {"agree": 4, "disagree": 0}, "on_each_pair's_order": {"agree": 2, "disagree": 0, "too_close_to_tell": 4}, "mean_difference": 0.06, "mean_absolute_difference_as_percent_of_the_mean_size": 8.1, "mean_absolute_difference_in_changes_between_members_as_percent_of_their_mean_size": 50.0}, "CCSD(T) on a cluster against r²SCAN+rVV10": {"on_each_member's_sign": {"agree": 4, "disagree": 0}, "on_each_pair's_order": {"agree": 2, "disagree": 0, "too_close_to_tell": 4}, "mean_difference": 0.06, "mean_absolute_difference_as_percent_of_the_mean_size": 8.1, "mean_absolute_difference_in_changes_between_members_as_percent_of_their_mean_size": 70.0}, "RPBE against r²SCAN+rVV10": {"on_each_member's_sign": {"agree": 4, "disagree": 0}, "on_each_pair's_order": {"agree": 2, "disagree": 0, "too_close_to_tell": 4}, "mean_difference": 0.427, "mean_absolute_difference_as_percent_of_the_mean_size": 57.4, "mean_absolute_difference_in_changes_between_members_as_percent_of_their_mean_size": 35.0}, "ωB97M-V on a cluster against r²SCAN+rVV10": {"on_each_member's_sign": {"agree": 4, "disagree": 0}, "on_each_pair's_order": {"agree": 2, "disagree": 0, "too_close_to_tell": 4}, "mean_difference": 0.0525, "mean_absolute_difference_as_percent_of_the_mean_size": 7.0, "mean_absolute_difference_in_changes_between_members_as_percent_of_their_mean_size": 35.0}}}, {"quantity": "the reaction energy, in eV", "methods_and_checks": ["Plane-wave PAW DFT on slabs in VASP 6.6.1, with no zero-point terms. A learned potential proposed the structures, r²SCAN+rVV10 converged them, and any other method is a single point on those. This sort of step missed our check against measurements. Against 4 measured apparent activation energies, of silanes with silica's OH and of water with Al–CH₃, with zero-point terms added, r²SCAN+rVV10 was off by 0.27 eV on average (31% of their mean size), and too low in 2. On the same structures the error was 0.26 eV (30%) in HSE06-D3(BJ), 0.28 eV (33%) in rev-vdW-DF2, 0.48 eV (56%) in RPBE. Of 5 differences over 0.3 eV between those cases, r²SCAN+rVV10 had the right sign in 3, and was off by 0.45 eV (55%) on average. One reference was measured in supercritical CO₂, and one is our slope through two measured rates. No barrier of a metal precursor, or on a nitride, was checked. As a rough test of energies, one molecule's ligand exchanges in r²SCAN+rVV10 released this share of a whole cycle's measured heat, which includes the film's condensation: 72% for Al₂O₃. These checks, and any counts of repeated searches, are from calculations in our DFT code, another code. On our DFT code's structures for 81 cases, VASP's barriers and energies differed from that code's by a mean 0.016 eV in r²SCAN+rVV10 (1.4% of their mean size), by 0.009 eV or less in HSE06-D3(BJ) and RPBE (under 1%), and by 0.031 eV in rev-vdW-DF2 (3%). In the 38 quickest of 64 cases that were repeated whole, r²SCAN+rVV10's values differed by a median 0.013 eV (1%). But three of those searches ended with another path or site, and had values up to fourfold, or 1.5 eV, apart. RPBE has no dispersion term, so can put a state that dispersion binds, as it does a large adsorbed molecule, far too high. The methods' agreement is therefore also counted without it. A value “on a cluster” is a hybrid's on the slab, corrected to the named method on a cluster that is cut from it, and so isn't independent of that hybrid's."], "members": [{"member": "Cl", "r²SCAN+rVV10": -0.38, "HSE06-D3(BJ)": -0.33, "rev-vdW-DF2": -0.33, "RPBE": -0.28}, {"member": "H", "r²SCAN+rVV10": -1.46, "CCSD(T) on a cluster": -1.35, "HSE06-D3(BJ)": -1.29, "rev-vdW-DF2": -1.35, "RPBE": -1.06, "ωB97M-V on a cluster": -1.37}, {"member": "NMe₂", "note": "Its own record lists a doubt.", "r²SCAN+rVV10": -0.63, "HSE06-D3(BJ)": -0.57, "rev-vdW-DF2": -0.53, "RPBE": -0.79}, {"member": "OMe", "note": "Its own record lists a doubt.", "r²SCAN+rVV10": -0.05, "HSE06-D3(BJ)": -0.03, "rev-vdW-DF2": -0.02, "RPBE": -0.11}], "agreement": {"margin": 0.03, "all methods but RPBE and CCSD(T) on a cluster and ωB97M-V on a cluster": {"on_each_member's_sign": {"agree": 3, "disagree": 0, "too_close_to_tell": 1}, "on_each_pair's_order": {"agree": 6, "disagree": 0}}, "all methods": {"on_each_member's_sign": {"agree": 3, "disagree": 0, "too_close_to_tell": 1}, "on_each_pair's_order": {"agree": 6, "disagree": 0}}, "HSE06-D3(BJ) against r²SCAN+rVV10": {"on_each_member's_sign": {"agree": 3, "disagree": 0, "too_close_to_tell": 1}, "on_each_pair's_order": {"agree": 6, "disagree": 0}, "mean_difference": 0.075, "mean_absolute_difference_as_percent_of_the_mean_size": 11.9, "mean_absolute_difference_in_changes_between_members_as_percent_of_their_mean_size": 10.3}, "rev-vdW-DF2 against r²SCAN+rVV10": {"on_each_member's_sign": {"agree": 3, "disagree": 0, "too_close_to_tell": 1}, "on_each_pair's_order": {"agree": 6, "disagree": 0}, "mean_difference": 0.0725, "mean_absolute_difference_as_percent_of_the_mean_size": 11.5, "mean_absolute_difference_in_changes_between_members_as_percent_of_their_mean_size": 6.5}, "RPBE against r²SCAN+rVV10": {"on_each_member's_sign": {"agree": 4, "disagree": 0}, "on_each_pair's_order": {"agree": 6, "disagree": 0}, "mean_difference": 0.07, "mean_absolute_difference_as_percent_of_the_mean_size": 28.6, "mean_absolute_difference_in_changes_between_members_as_percent_of_their_mean_size": 41.1}}}]}